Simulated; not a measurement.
{"material": "amorphous SiO₂/largely crystalline HfO₂ with an oxide layer of 75% Tc and 25% Nb", "family": "dipole layers between amorphous silica and largely crystalline hafnia", "design": {"dopant": "Nb", "codopant": "Tc", "share": 75}, "added_cations_1e14_per_cm2": {"Nb": 1.81, "Tc": 5.44}, "method": "Learned potentials made this structure. NEP89 quenched the two films, and PET-MAD relaxed them, and then, with every mass set to 25 u, melted the middle of the stack at 5000 K, held it at 3200 K for 4.5 ps, cooled it to 1400 K in 9 ps and then to 100 K, and relaxed it. r²SCAN at 500 eV (PAW, Γ point, dipole correction) then relaxed it for up to 12 steps, towards 0.12 eV/Å. Atoms tagged 0 stayed where the potentials put them, and those tagged 2 moved as one body. The undoped stacks' and crystalline oxides' values were calculated beforehand in the DFT code, with the same PAW files. A threshold shift is the vacuum step of a blank, which is the same stack with a layer of HfO₂, less this stack's. In trials with Tc alone, no chain of bonds joined the silica to the hafnia in 8 of 11 cells. The shift of such a cell is that of two separate faces with the oxide between them, and not of a bonded gate stack.", "check_against_measurements": "This method missed its check: for six elements, differences between mean shifts were 0.32 V off, where 0.25 was allowed and predicting no change gives 0.44. That supports a large change's direction, and not its size. The other quantities are unchecked. No measured shift was compared for Nb. No measured shift was compared for Tc.", "limits": "There is no silicon channel, gate metal or fixed charge, and the layer was put at the interface by hand. The potentials have no explicit long-range electrostatics. PET-MAD's energies favour large dipoles more than r²SCAN's do, so it probably exaggerates differences between layers. The slab's free faces can set its gap. The melt's height is fixed by an assumed volume for each oxide, which the added thickness mostly repeats.", "note": "This is one small glass. Its step scatters from glass to glass by 0.6 to 1.2 V, depending on the layer, so only the mean of many is a prediction. A state's shares are as the DFT code divides it among the atoms, and another division would give other shares.", "zero_of_the_shifts": "The blank only adds HfO₂ to HfO₂, which should shift nothing, yet its vacuum step lies 0.26 ± 0.05 V from that of the stack with no layer, for an unknown cause. So the zero of these shifts is unsure by about that much, and those from the blank were mostly more negative than the measured ones.", "left_out_of_the_mean_because": "the gap was under 0.2 eV", "r2SCAN": {"vacuum_step_hafnia_less_silica_eV": -1.732, "slab_gap_eV": 0.025, "highest_filled_state_shares": {"O": 0.94, "Si": 0.06, "Hf": 0.0, "Nb": 0.0, "Tc": 0.01}, "lowest_empty_state_shares": {"O": 0.47, "Si": 0.01, "Hf": 0.02, "Nb": 0.0, "Tc": 0.51}, "threshold_shift_V": 0.31, "largest_force_left_eV_per_angstrom": 0.109, "dopants": {"Nb": {"effective_coordination_number": 4.61, "oxygen_bond_angstrom": 1.918, "share_of_its_oxygens_on_Si": 0.11, "share_of_its_oxygens_on_Hf": 0.67}, "Tc": {"effective_coordination_number": 3.95, "oxygen_bond_angstrom": 1.73, "share_of_its_oxygens_on_Si": 0.12, "share_of_its_oxygens_on_Hf": 0.46}}, "Si_O_Si_bridges": 45, "oxygens_on_one_Si": 6, "O_O_bonds": 0}, "structure_from_the_learned_potentials": {"cell_angstrom": [10.5, 10.5, 32.0], "elements": "O O Si O O O O O O Si Si O Si Si Si O O O Si O O O Si O O O Si Si O O Si O O O Si O Si O O Si O O O O O Si O Si O Si Si O O Si Si Si O O O O O Si O O O O Si Si O O O O Hf Hf O Hf O O Hf O Hf O O Hf Hf O Hf O Hf O O O O O O Hf O O O O O Hf O Hf O O Hf Hf O O Hf O O O O O O O O O Hf O O O O Hf O O Hf Hf Hf O O Hf O Hf Hf O O O O O Hf O O O O Nb O O O O O Nb Tc O O O O O Tc O O O O O Tc Tc O O Tc O O O O O O Tc", "tags": "1000010001111101010001000001111010010001110111011001110010010001001010101112121211112221212222111111221111212121222121221211221211112222222211221111111111111111111111111111111111", "positions_angstrom": [[5.349, 4.529, 10.309], [2.27, 1.735, 8.51], [4.449, 5.534, 6.313], [8.019, 7.15, 5.32], [8.524, 3.012, 6.545], [10.257, 5.095, 10.665], [5.318, 6.712, 5.572], [0.569, 9.319, 8.76], [6.514, 10.289, 7.81], [2.914, 0.737, 9.666], [2.205, 6.866, 11.596], [5.74, 8.994, 9.834], [0.563, 1.235, 11.486], [0.83, 2.408, 14.286], [6.81, 8.898, 8.628], [9.588, 0.559, 11.244], [5.598, 1.404, 5.947], [8.278, 9.218, 9.26], [6.651, 0.181, 6.212], [6.735, 7.722, 7.518], [9.37, 0.597, 7.964], [2.632, 1.47, 18.099], [8.494, 4.187, 7.657], [1.124, 5.967, 8.436], [9.398, 8.479, 7.011], [2.342, 7.92, 7.289], [1.857, 1.486, 6.923], [9.815, 3.61, 10.281], [4.383, 0.909, 10.362], [1.699, 5.791, 12.742], [8.199, 1.393, 11.444], [7.057, 4.287, 8.358], [4.066, 4.56, 12.644], [2.818, 5.676, 6.219], [5.484, 4.293, 8.702], [5.115, 4.119, 20.875], [4.62, 2.615, 6.445], [8.17, 0.663, 5.776], [8.886, 5.684, 7.241], [4.648, 8.117, 12.693], [3.049, 8.047, 12.332], [5.348, 6.793, 11.99], [1.88, 10.378, 6.691], [3.252, 6.045, 10.653], [0.544, 2.693, 10.803], [0.116, 6.396, 9.698], [4.791, 5.529, 7.908], [2.708, 4.794, 13.492], [5.198, 9.584, 12.208], [1.972, 9.331, 7.924], [1.638, 6.504, 6.969], [8.475, 2.926, 10.998], [2.061, 3.407, 13.974], [4.589, 5.476, 11.368], [9.27, 1.555, 6.641], [6.573, 7.714, 5.898], [9.266, 7.048, 9.267], [0.367, 1.914, 6.364], [4.869, 4.063, 5.713], [6.886, 0.701, 10.864], [4.868, 2.918, 8.047], [9.285, 6.987, 6.359], [3.149, 9.836, 8.916], [6.888, 7.806, 19.495], [9.59, 3.572, 8.685], [6.321, 9.27, 5.426], [5.522, 10.308, 10.78], [9.541, 9.507, 8.267], [1.848, 0.512, 10.878], [3.066, 2.214, 6.126], [0.989, 7.361, 10.717], [0.346, 6.641, 5.968], [4.93, 2.58, 22.684], [8.349, 4.374, 22.597], [9.117, 0.084, 15.319], [3.18, 0.728, 25.143], [4.863, 6.878, 20.865], [8.429, 9.82, 24.664], [2.939, 7.065, 21.54], [6.678, 7.415, 26.677], [4.111, 0.609, 19.34], [10.43, 0.045, 20.053], [4.854, 1.304, 21.118], [4.933, 9.949, 22.314], [10.179, 5.976, 25.154], [3.175, 4.602, 26.627], [8.433, 3.311, 26.25], [3.322, 8.733, 22.584], [4.931, 8.563, 26.248], [3.152, 3.356, 22.524], [1.431, 7.092, 24.861], [4.928, 1.847, 24.857], [4.93, 7.094, 24.859], [3.177, 9.852, 26.611], [8.418, 5.667, 20.964], [8.262, 10.026, 22.504], [2.92, 5.886, 23.075], [6.524, 0.652, 23.06], [6.492, 8.712, 22.573], [6.172, 0.476, 18.46], [10.178, 7.414, 26.677], [3.18, 5.975, 25.154], [1.09, 8.328, 21.53], [1.477, 4.349, 22.585], [3.806, 9.653, 17.846], [10.185, 5.776, 23.041], [6.678, 5.978, 25.151], [4.774, 9.097, 15.976], [10.183, 2.162, 26.67], [6.085, 8.603, 17.453], [8.43, 8.566, 26.249], [1.339, 1.623, 21.559], [8.434, 4.57, 24.671], [1.434, 1.846, 24.852], [1.425, 9.818, 24.663], [6.785, 3.247, 22.606], [6.682, 9.858, 26.62], [9.978, 3.314, 14.377], [4.935, 9.819, 24.664], [10.184, 4.604, 26.628], [1.674, 10.146, 22.429], [3.179, 2.158, 26.677], [6.894, 5.873, 23.047], [10.138, 3.365, 22.145], [4.925, 4.568, 24.671], [4.929, 3.311, 26.252], [1.404, 5.657, 21.011], [6.68, 4.605, 26.622], [4.743, 7.81, 18.934], [6.902, 7.094, 21.51], [10.128, 6.78, 21.22], [4.986, 5.625, 18.484], [8.428, 7.095, 24.86], [10.181, 0.727, 25.144], [6.679, 2.165, 26.673], [1.43, 8.562, 26.248], [6.679, 0.729, 25.145], [3.182, 7.412, 26.68], [10.179, 9.856, 26.619], [8.431, 1.846, 24.857], [10.205, 0.114, 22.97], [3.365, 0.703, 23.083], [1.432, 3.311, 26.25], [1.43, 4.567, 24.669], [3.075, 5.628, 14.866], [8.373, 5.067, 16.012], [1.049, 9.573, 17.555], [2.096, 0.422, 16.739], [3.986, 7.243, 16.851], [2.459, 10.248, 20.367], [7.532, 2.484, 15.67], [4.868, 8.071, 14.292], [7.907, 1.386, 13.107], [1.201, 8.954, 19.378], [7.205, 9.588, 18.802], [4.739, 2.67, 18.612], [7.949, 9.107, 13.429], [0.712, 1.33, 13.103], [8.595, 1.436, 21.423], [7.701, 10.013, 20.416], [10.228, 1.69, 20.812], [3.33, 10.409, 15.442], [2.698, 7.693, 19.434], [8.791, 8.146, 21.88], [5.237, 4.538, 16.103], [7.358, 4.303, 13.608], [5.521, 4.07, 19.225], [3.877, 5.452, 16.472], [6.315, 10.353, 15.247], [4.945, 9.416, 20.228], [8.28, 3.804, 14.915], [8.574, 9.692, 17.869], [10.374, 7.7, 19.366], [1.055, 1.629, 15.685], [7.174, 3.858, 19.085], [10.211, 2.73, 19.507], [2.769, 4.586, 17.376], [7.791, 0.013, 14.308]]}, "structure_after_r2SCAN": {"cell_angstrom": [10.5, 10.5, 32.0], "elements": "O O Si O O O O O O Si Si O Si Si Si O O O Si O O O Si O O O Si Si O O Si O O O Si O Si O O Si O O O O O Si O Si O Si Si O O Si Si Si O O O O O Si O O O O Si Si O O O O Hf Hf O Hf O O Hf O Hf O O Hf Hf O Hf O Hf O O O O O O Hf O O O O O Hf O Hf O O Hf Hf O O Hf O O O O O O O O O Hf O O O O Hf O O Hf Hf Hf O O Hf O Hf Hf O O O O O Hf O O O O Nb O O O O O Nb Tc O O O O O Tc O O O O O Tc Tc O O Tc O O O O O O Tc", "tags": "1000010001111101010001000001111010010001110111011001110010010001001010101112121211112221212222111111221111212121222121221211221211112222222211221111111111111111111111111111111111", "positions_angstrom": [[5.382, 4.518, 10.306], [2.27, 1.735, 8.51], [4.449, 5.534, 6.313], [8.019, 7.15, 5.32], [8.524, 3.012, 6.545], [10.279, 5.102, 10.668], [5.318, 6.712, 5.572], [0.569, 9.319, 8.76], [6.514, 10.289, 7.81], [2.938, 0.742, 9.658], [2.274, 6.847, 11.643], [5.744, 9.004, 9.836], [0.613, 1.262, 11.494], [1.072, 2.358, 14.332], [6.81, 8.898, 8.628], [9.641, 0.574, 11.252], [5.598, 1.404, 5.947], [8.274, 9.228, 9.259], [6.651, 0.181, 6.212], [6.735, 7.722, 7.518], [9.37, 0.597, 7.964], [3.098, 1.539, 18.088], [8.494, 4.187, 7.657], [1.124, 5.967, 8.436], [9.398, 8.479, 7.011], [2.342, 7.92, 7.289], [1.857, 1.486, 6.923], [9.84, 3.623, 10.277], [4.414, 0.916, 10.344], [1.814, 5.755, 12.793], [8.247, 1.401, 11.435], [7.057, 4.287, 8.358], [4.22, 4.609, 12.678], [2.818, 5.676, 6.219], [5.484, 4.293, 8.702], [5.678, 4.143, 20.843], [4.62, 2.615, 6.445], [8.17, 0.663, 5.776], [8.886, 5.684, 7.241], [4.746, 8.119, 12.694], [3.135, 8.009, 12.398], [5.446, 6.828, 11.936], [1.88, 10.378, 6.691], [3.31, 6.037, 10.682], [0.574, 2.71, 10.798], [0.16, 6.408, 9.723], [4.791, 5.529, 7.908], [2.859, 4.783, 13.527], [5.241, 9.604, 12.212], [1.972, 9.331, 7.924], [1.638, 6.504, 6.969], [8.508, 2.936, 11.004], [2.287, 3.351, 13.958], [4.675, 5.5, 11.366], [9.27, 1.555, 6.641], [6.573, 7.714, 5.898], [9.334, 7.091, 9.272], [0.367, 1.914, 6.364], [4.869, 4.063, 5.713], [6.921, 0.706, 10.894], [4.868, 2.918, 8.047], [9.285, 6.987, 6.359], [3.149, 9.836, 8.916], [7.363, 7.789, 19.454], [9.59, 3.572, 8.685], [6.321, 9.27, 5.426], [5.55, 10.321, 10.78], [9.541, 9.507, 8.267], [1.893, 0.53, 10.888], [3.066, 2.214, 6.126], [1.048, 7.335, 10.769], [0.346, 6.641, 5.968], [5.44, 2.581, 22.675], [8.845, 4.408, 22.607], [9.414, 0.068, 15.221], [3.684, 0.758, 25.14], [5.343, 6.885, 20.854], [8.934, 9.849, 24.661], [3.416, 7.097, 21.546], [7.183, 7.444, 26.674], [4.576, 0.648, 19.312], [10.933, 0.049, 20.12], [5.34, 1.325, 21.078], [5.428, 9.966, 22.289], [10.684, 6.005, 25.151], [3.68, 4.631, 26.625], [8.937, 3.341, 26.247], [3.824, 8.765, 22.573], [5.435, 8.592, 26.245], [3.677, 3.4, 22.502], [1.935, 7.121, 24.859], [5.433, 1.876, 24.854], [5.434, 7.124, 24.856], [3.682, 9.882, 26.608], [8.915, 5.69, 20.96], [8.756, 10.061, 22.492], [3.406, 5.915, 23.074], [7.003, 0.68, 23.043], [6.985, 8.74, 22.536], [6.606, 0.488, 18.417], [10.682, 7.444, 26.674], [3.684, 6.004, 25.151], [1.577, 8.357, 21.558], [1.996, 4.376, 22.588], [4.166, 9.696, 17.821], [10.682, 5.789, 23.034], [7.183, 6.008, 25.148], [5.081, 9.079, 15.97], [10.688, 2.191, 26.668], [6.44, 8.615, 17.448], [8.934, 8.595, 26.246], [1.865, 1.669, 21.542], [8.939, 4.6, 24.668], [1.938, 1.875, 24.849], [1.93, 9.847, 24.661], [7.29, 3.274, 22.62], [7.186, 9.887, 26.617], [10.259, 3.308, 14.583], [5.439, 9.848, 24.662], [10.689, 4.633, 26.625], [2.178, 10.19, 22.421], [3.684, 2.188, 26.674], [7.399, 5.912, 23.04], [10.63, 3.353, 22.157], [5.43, 4.597, 24.668], [5.433, 3.34, 26.249], [1.896, 5.68, 21.014], [7.184, 4.634, 26.619], [5.179, 7.782, 18.934], [7.393, 7.11, 21.493], [10.617, 6.806, 21.226], [5.49, 5.612, 18.429], [8.933, 7.124, 24.857], [10.686, 0.756, 25.141], [7.184, 2.194, 26.67], [1.934, 8.591, 26.245], [7.184, 0.758, 25.142], [3.686, 7.441, 26.677], [10.683, 9.885, 26.616], [8.935, 1.875, 24.854], [10.704, 0.185, 22.952], [3.884, 0.74, 23.07], [1.937, 3.34, 26.247], [1.934, 4.596, 24.666], [3.2, 5.596, 14.935], [8.681, 5.0, 16.292], [1.464, 9.625, 17.596], [2.537, 0.44, 16.768], [4.321, 7.239, 16.867], [2.96, 10.274, 20.385], [7.806, 2.436, 15.787], [5.068, 8.053, 14.278], [8.009, 1.392, 13.121], [1.655, 8.998, 19.401], [7.604, 9.579, 18.798], [5.264, 2.702, 18.571], [8.172, 9.101, 13.362], [0.777, 1.36, 13.112], [9.064, 1.45, 21.406], [8.174, 10.032, 20.378], [10.723, 1.73, 20.855], [3.717, 10.432, 15.416], [3.167, 7.729, 19.456], [9.28, 8.184, 21.861], [5.549, 4.624, 15.961], [7.706, 4.376, 13.822], [6.054, 4.089, 19.19], [4.176, 5.46, 16.451], [6.619, 10.348, 15.262], [5.444, 9.429, 20.161], [8.576, 3.796, 15.13], [8.954, 9.663, 17.836], [10.861, 7.714, 19.377], [1.409, 1.548, 15.684], [7.705, 3.91, 19.012], [10.705, 2.715, 19.512], [3.185, 4.593, 17.484], [8.048, -0.014, 14.27]]}, "run_times": ["melt and quench of 2 cells with the learned potential PET-MAD, 64 runs (178 atoms): 2,289 to 5,426 s each on 4 vCPUs (AMD EPYC, Intel Xeon).", "r²SCAN relaxation, 127 runs (178 atoms): 216 to 880 s each on 16 vCPUs (AMD EPYC, Intel Xeon).", "HSE06 single point, 4 runs (178 atoms): 954 to 1,669 s each on 16 vCPUs (AMD EPYC, Intel Xeon)."]}